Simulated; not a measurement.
{"formula": "Fe2C2N3H3F5", "space_group": "C2/c", "property": "magnetic ordering temperature, exchange couplings and magnons", "method": {"name": "r²SCAN linear response, with a classical Monte Carlo", "program": "The DFT code and UppASD 6.0.2"}, "notes": ["These values belong to the calculated collinear order, which may well not be the real one, and another order would have others.", "The spins are turned slightly, with all the electrons free to relax, and the energy is mapped on E = −Σ J e·e over pairs of unit vectors, so a positive J favours parallel spins.", "The magnons are from linear spin-wave theory without anisotropy.", "The Curie–Weiss temperature is much rougher than an ordering temperature, and can have the wrong sign where couplings compete.", "A coupling's neighbours are the number of such pairs that an atom of its first site has, on average.", "An element's sites are numbered as they come in the structure.", "The remaining notes are on the crystal's structure and ground state.", "Without a U, r²SCAN can turn an insulating oxide or halide with moments into a metal.", "r²SCAN can give a metal moments that are too large, or that the real one lacks, and can choose the wrong order."], "caution": "Some of these results are doubtful; see the notes after them.", "structure": {"cell": {"a": 11.699, "b": 9.462, "c": 7.479, "beta": 129.09}, "sites": [["Fe", "4a", 0, 0, 0], ["Fe", "4c", 0.25, 0.25, 0], ["C", "8f", 0.1177, 0.4552, 0.3818], ["N", "4e", 0, 0.3695, 0.25], ["N", "8f", 0.0755, 0.4122, 0.8345], ["H", "4e", 0, 0.2613, 0.25], ["H", "8f", 0.2294, 0.4193, 0.5071], ["F", "4e", 0, 0.076, 0.25], ["F", "8f", 0.1503, 0.139, 0.7091], ["F", "8f", 0.1522, 0.1386, 0.0878]], "relaxed_in": "r²SCAN", "starting_structure": "a measured one from the Crystallography Open Database"}, "values": {"neel_temperature_K": 82, "mean_field_temperature_K": 189, "curie_weiss_temperature_K": -229, "model_keeps_the_order": true, "magnon_bandwidth_meV": 27, "fastest_magnon_speed_km_per_s": 6.0, "slowest_magnon_speed_km_per_s": 2.4, "mean_spins_with_what_they_induce_μB": {"Fe2": 4.37, "Fe1": 4.54}, "chief_couplings": [{"pair": "Fe1–Fe1", "distance_Å": 3.74, "neighbours": 2, "spins": "opposed", "J_meV": -11.9}, {"pair": "Fe2–Fe1", "distance_Å": 3.76, "neighbours": 2, "spins": "opposed", "J_meV": -19.9}, {"pair": "Fe2–Fe1", "distance_Å": 3.79, "neighbours": 2, "spins": "parallel", "J_meV": -4.3}, {"pair": "Fe2–Fe2", "distance_Å": 4.54, "neighbours": 2, "spins": "opposed", "J_meV": -0.6}]}, "ground_state": {"method": "r²SCAN", "program": "dft", "energy_above_hull_meV_per_atom": 98, "magnetic_order": "antiferromagnetic", "kind_of_order_is_decided_in_this_method": null}, "notes_on_the_results": {"notes": ["An oxide or a halide without a gap is often a false metal, whose couplings can be far from the real crystal's.", "In this calculation it has a gap of only 0.06 eV. That is judged on a k-mesh, between whose points so narrow a gap may close. The moment on F2 (0.16 μB) counts as induced, and not as a spin. Induced moments are by Hirshfeld's partitioning.", "All of one atom's couplings add up to: Fe2 +33.9, Fe1 +58.8 meV. In such a sum each counts as positive where it favours this order. The model fades them out between 7 and 14 Å, and each sum is of the faded ones, though the chief couplings are given whole. In the model, parallel spins lie 53 meV per spin above this order, with the structure held.", "In the model this order is stable against every small turn, so no spiral, canting or other order lies lower.", "The response is on a k-mesh of 294 points, with a smearing of 0.1 eV. The DFT code warned that this smearing is too wide for a gap on that mesh, so the couplings may be far from those at 0 K.", "The remaining notes are on the crystal's structure and ground state.", "Whether the kind of order is decided isn't given, since it didn't pass our checks.", "The crystal's relaxation began in space group Imma with 30 atoms in the primitive cell, and didn't keep that symmetry.", "The ground state's Fermi level lies about 0.3 eV above a gap of about 1.5 eV, with 2 electrons between them for every 30 atoms."]}, "run_times": {"this_property": ["r²SCAN single point (30 atoms, 45 k-points, spin-polarised, light settings): 15 s on 16 vCPUs (AMD EPYC).", "r²SCAN single point with exchange couplings (30 atoms, 294 k-points, spin-polarised): 8.6 min on 16 vCPUs (Intel Xeon).", "UppASD, classical Heisenberg Monte Carlo temperature scan with the model's ground state and spin waves (4 spins and 288 couplings per cell, supercells of some thousands of spins): 93 s on 2 vCPUs (AMD EPYC).", "Together these used 2.4 vCPU-hours."]}}